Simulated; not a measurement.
{"property": "binding energies and charge levels of a defect pair", "host": "monoclinic HfO₂", "formula": "HfO2", "space_group": "P2_1/c", "defect": "Al on a site of Hf next to S on a site of O", "symbol": "Al_Hf–S_O", "method": "The defects' values and the gaps are calculated by DFT, and not measured. The main ones are the hybrid HSE06's, with PBE0's and r²SCAN's beside them where those were obtained. The program is the DFT code, a plane-wave PAW code, at 420 eV, with one mean-value k-point in each supercell. In every functional the cell is held at r²SCAN's lattice, and the host's sites and the distances between them are r²SCAN's. At each charge r²SCAN relaxed many starts in the small cell (sites, bonds made or broken, spins and random moves), and the best of those in the main cell. HSE06 then relaxed the best few at the charges that might be stable, with further starts where a carrier might settle on one atom. PBE0, whose gap is wider, relaxed HSE06's lowest states again. Charged cells have Kumagai and Oba's correction (Phys. Rev. B 89, 195205), by our own code, with the static permittivity. Band edges are the perfect crystal's in the same functional, a hybrid's from a coarse mesh plus r²SCAN's change to a fine one, and they aren't shifted to the measured gap. As a check of the size, r²SCAN's lowest structures were relaxed again in the large cell. There is no spin–orbit coupling, dispersion term or vibrational energy. Each run's spin is collinear and fixed. Open shells with no net spin were tried only on dangling bonds in a covalent crystal, or where some moments had turned over by themselves. Holes on separate anions were mostly tried only with parallel spins, so their net spin is undecided.", "known_error": "Against 60 measured levels of pairs, most of them in Si and none a deep one in an oxide, this method's HSE06 missed by 0.09 eV on average and by at most 0.42, so close levels or spins may be in the wrong order, and 14 of the 60 came out metastable or at or beyond a band's edge. Against 18 measured binding energies HSE06 missed by 0.21 eV on average and by at most 0.74, nearly always binding too strongly. Other functionals' values weren't checked against measurements. Levels in wide-gap oxides and nitrides are probably less sure, since they move with the share of exact exchange. The large cell moved about 95% of r²SCAN's levels and bindings by 0.09 eV or less, though it tends to move a layered host's further. Searching 61 defects again, with three times the random moves, found a lower state in HSE06 for 5 of them, by 0.2 to 0.5 eV, and at 7 of 183 stable charges.", "definitions": "The two parts are nearest neighbours of their kinds of site, except where an atom has left its site and joins them, and an interstitial lies beside its partner or on an atom beside it. A binding energy is the separate parts' energy less the pair's, so it's positive where they attract. At a fixed charge the parts share it in the cheapest way that their counted states allow, which may leave a hole (h⁺) or an electron (e⁻) to the crystal. At a given Fermi level each has its own stable charge, and electrons come and go at that level. A neutral defect is the lowest of its neutral state and its charged ones with their carriers given to the crystal, at the band's edge or self-trapped. Each charge has the lowest sites, shape and spin that were found for it, so a level may join states on unlike sites. Levels are thermodynamic. Stable charges, structures and unlabelled values are HSE06's. A level at or just beyond an edge is of a localised state, and may lie inside the real gap, above all where HSE06's is too narrow. Another functional's values are for the same charges, from its own valence band, and may lie outside its own gap. They're left out where no such state was obtained in it, or its lowest isn't counted. A state isn't counted if a carrier has over 30% of its weight spread on the far half of the atoms, so shallow, hydrogen-like levels are missing, and such a donor or acceptor shows as charged across the gap. Nor is one in which the host breaks down at an extreme charge, by joining its anions with more holes than the parts bring or by further atoms leaving their sites, though most that have a milder charge's shape do count, as do most pairs with v_O at +2. Such states weren't searched in full. A state's energy is its cell's less the perfect cell's, with its electrons exchanged at the valence band's top and no reservoir for its atoms. Its nearest atoms are in Å from its middle. An atom's moment is the spin in its share of the cell, which can be a neighbour's dangling bond's. A small v is a vacancy.", "notes_with_values_in_HSE06_unless_they_name_another_method": ["Some of these results are doubtful; see the notes after them."], "band_gap_eV": {"HSE06": 5.69, "PBE0": 6.45, "r2SCAN": 4.59}, "binding_energies": {"at_fixed_charge": [{"reaction": "Al_Hf(+1) + S_O(+6) → Al_Hf–S_O(+7)", "doubt": "Undecided, since in HSE06 it would move by -2.4 eV with the rearranged states that aren't counted.", "binding_eV": {"HSE06": 3.65, "PBE0": 3.65}}, {"reaction": "Al_Hf(-1) + S_O(+6) → Al_Hf–S_O(+5)", "doubt": "Undecided, since in HSE06 it would move by -1.4 eV with the rearranged states that aren't counted.", "binding_eV": {"HSE06": 3.77, "PBE0": 3.79, "r2SCAN": 3.61, "r2SCAN_in_the_large_cell": 3.43}}, {"reaction": "Al_Hf(-1) + S_O(+4) → Al_Hf–S_O(+3)", "binding_eV": {"HSE06": 4.06, "PBE0": 4.08, "r2SCAN": 3.91, "r2SCAN_in_the_large_cell": 3.84}}, {"reaction": "Al_Hf(-1) + S_O(0) → Al_Hf–S_O(-1)", "binding_eV": {"HSE06": 1.47, "PBE0": 1.47, "r2SCAN": 1.36, "r2SCAN_in_the_large_cell": 1.36}}], "by_fermi_level_in_HSE06": [{"fermi_level": "the host's own trapped hole's", "reaction": "Al_Hf(+1) + S_O(+8) + 2 e⁻ → Al_Hf–S_O(+7)", "doubt": "Undecided, since in HSE06 it would move by -2.2 eV with the rearranged states that aren't counted.", "binding_eV": {"HSE06": 3.03}}, {"fermi_level": "mid-gap", "reaction": "Al_Hf(-1) + S_O(0) → Al_Hf–S_O(-1)", "binding_eV": {"HSE06": 1.47}}, {"fermi_level": "the conduction band's bottom", "reaction": "Al_Hf(-1) + S_O(-1) → Al_Hf–S_O(-1) + e⁻", "binding_eV": {"HSE06": 1.35}}], "between_neutral_defects_in_HSE06": {"binding_eV": {"HSE06": 2.38}, "with_their_carriers_in_the_crystal": []}}, "stable_charges_in_HSE06": [7, 5, 3, -1], "charge_transition_levels": [{"transition": "(+7/+5)", "above_valence_band_eV": {"HSE06": 0.6, "PBE0": 0.97, "r2SCAN": -0.22, "r2SCAN_in_the_large_cell": -0.07}, "below_conduction_band_in_HSE06_eV": 5.09}, {"transition": "(+5/+3)", "above_valence_band_eV": {"HSE06": 0.87, "PBE0": 1.25, "r2SCAN": 0.07, "r2SCAN_in_the_large_cell": 0.03}, "below_conduction_band_in_HSE06_eV": 4.82}, {"transition": "(+3/-1)", "above_valence_band_eV": {"HSE06": 2.39, "PBE0": 2.78, "r2SCAN": 1.59, "r2SCAN_in_the_large_cell": 1.59}, "below_conduction_band_in_HSE06_eV": 3.3}], "levels_of_metastable_charges_between": [{"transition": "(+7/+6)", "above_valence_band_eV": {"HSE06": 1.41, "r2SCAN": 0.36}, "below_conduction_band_in_HSE06_eV": 4.28}, {"transition": "(+5/+4)", "above_valence_band_eV": {"HSE06": 1.57, "r2SCAN": 0.55}, "below_conduction_band_in_HSE06_eV": 4.11}, {"transition": "(+4/+3)", "above_valence_band_eV": {"HSE06": 0.17, "r2SCAN": -0.42}, "below_conduction_band_in_HSE06_eV": 5.52}, {"transition": "(+3/+2)", "above_valence_band_eV": {"HSE06": 3.48, "r2SCAN": 2.51}, "below_conduction_band_in_HSE06_eV": 2.21}, {"transition": "(+2/+1)", "above_valence_band_eV": {"HSE06": 1.61, "r2SCAN": 0.94}, "below_conduction_band_in_HSE06_eV": 4.08}, {"transition": "(+1/0)", "above_valence_band_eV": {"HSE06": 2.72, "r2SCAN": 1.77}, "below_conduction_band_in_HSE06_eV": 2.97}, {"transition": "(0/-1)", "above_valence_band_eV": {"HSE06": 1.75, "r2SCAN": 1.13}, "below_conduction_band_in_HSE06_eV": 3.94}], "parts_alone": {"Al_Hf": {"stable_charges_in_HSE06": [1, 0, -1], "charge_transition_levels": [{"transition": "(+1/0)", "above_valence_band_eV": {"HSE06": 0.48, "PBE0": 0.86}, "below_conduction_band_in_HSE06_eV": 5.21}, {"transition": "(0/-1)", "above_valence_band_eV": {"HSE06": 0.84, "PBE0": 1.22, "r2SCAN": 0.19, "r2SCAN_in_the_large_cell": 0.19}, "below_conduction_band_in_HSE06_eV": 4.85}]}, "S_O": {"stable_charges_in_HSE06": [8, 6, 4, 2, 0, -1], "charge_transition_levels": [{"transition": "(+8/+6)", "above_valence_band_eV": {"HSE06": 0.42, "PBE0": 0.8, "r2SCAN": -0.34, "r2SCAN_in_the_large_cell": -0.28}, "below_conduction_band_in_HSE06_eV": 5.27}, {"transition": "(+6/+4)", "above_valence_band_eV": {"HSE06": 1.02, "PBE0": 1.39, "r2SCAN": 0.22, "r2SCAN_in_the_large_cell": 0.23}, "below_conduction_band_in_HSE06_eV": 4.67}, {"transition": "(+4/+2)", "above_valence_band_eV": {"HSE06": 1.46, "PBE0": 1.84, "r2SCAN": 0.67, "r2SCAN_in_the_large_cell": 0.69}, "below_conduction_band_in_HSE06_eV": 4.22}, {"transition": "(+2/0)", "above_valence_band_eV": {"HSE06": 2.02, "PBE0": 2.41, "r2SCAN": 1.23, "r2SCAN_in_the_large_cell": 1.24}, "below_conduction_band_in_HSE06_eV": 3.66}, {"transition": "(0/-1)", "above_valence_band_eV": {"HSE06": 5.57, "PBE0": 5.98, "r2SCAN": 4.71}, "below_conduction_band_in_HSE06_eV": 0.12}], "levels_of_metastable_charges_between": [{"transition": "(+8/+7)", "above_valence_band_eV": {"HSE06": 1.33, "r2SCAN": 0.43}, "below_conduction_band_in_HSE06_eV": 4.35}, {"transition": "(+6/+5)", "above_valence_band_eV": {"HSE06": 1.72, "r2SCAN": 0.73}, "below_conduction_band_in_HSE06_eV": 3.97}, {"transition": "(+5/+4)", "above_valence_band_eV": {"HSE06": 0.32, "r2SCAN": -0.29}, "below_conduction_band_in_HSE06_eV": 5.37}, {"transition": "(+4/+3)", "above_valence_band_eV": {"HSE06": 2.04, "PBE0": 2.42, "r2SCAN": 1.09, "r2SCAN_in_the_large_cell": 1.15}, "below_conduction_band_in_HSE06_eV": 3.64}, {"transition": "(+3/+2)", "above_valence_band_eV": {"HSE06": 0.88, "PBE0": 1.25, "r2SCAN": 0.25, "r2SCAN_in_the_large_cell": 0.24}, "below_conduction_band_in_HSE06_eV": 4.8}, {"transition": "(+2/+1)", "above_valence_band_eV": {"HSE06": 2.51, "PBE0": 2.9, "r2SCAN": 1.58, "r2SCAN_in_the_large_cell": 1.61}, "below_conduction_band_in_HSE06_eV": 3.18}, {"transition": "(+1/0)", "above_valence_band_eV": {"HSE06": 1.54, "PBE0": 1.92, "r2SCAN": 0.88, "r2SCAN_in_the_large_cell": 0.87}, "below_conduction_band_in_HSE06_eV": 4.15}]}}, "states": [{"method": "HSE06", "charge": 7, "stable_for_fermi_levels_eV": [0.0, 0.6], "net_spin_μB": 0, "structure": "One O lies between the sites, with 1 S at 1.49 Å, 1 Al at 2.06 Å, 7 O at 2.34 to 2.84 Å and 1 Hf at 2.52 Å. One Al lies between the sites, with 6 O at 1.74 to 2.10 Å and 1 Hf at 2.80 Å. One S lies 0.68 Å from a 7-fold site of Hf, with 4 O at 1.44 to 1.49 Å and 1 Hf at 3.09 Å. A 4-fold site of O is empty, 1.56 Å from the O, 2.79 Å from the Al and 2.50 Å from the S. A 4-fold site of O is empty, 1.36 Å from the O, 2.36 Å from the Al and 2.38 Å from the S. The two empty sites are 2.65 Å apart. Of the host's other atoms, these have drawn apart: Hf–O from 2.04 to 2.71 Å.", "energy_eV": {"HSE06": 14843.486}, "of_which_Kumagai_Oba_correction_eV": 3.154, "nearest_atoms": ["O -0.18 -0.18 -0.04", "Al 1.08 1.37 0.43", "S 0.43 -1.53 0.10", "O 1.85 -1.69 0.27", "O -0.01 -2.25 -1.13", "O -0.25 -2.18 1.26", "O 2.05 0.66 -0.83", "O 1.48 0.29 1.86", "O 2.20 2.84 0.55", "O -0.40 2.20 1.29", "O 0.14 2.42 -1.13", "Hf -1.74 1.77 -0.39", "Hf -1.25 -1.41 -3.18", "Hf -2.13 -1.40 2.38", "O -0.03 0.20 -3.96", "Hf 1.40 1.39 -2.64", "O -1.24 0.10 3.61", "Hf 0.31 1.39 3.13", "O -3.53 -0.11 1.85", "O -3.11 0.41 -0.76", "Hf 3.78 1.70 -0.42", "O -2.79 -0.20 -3.33", "O -2.26 2.40 -2.21", "O -2.67 -2.11 0.49"], "next_state_found": {"method": "HSE06", "higher_by_eV": {"HSE06": 0.41}, "net_spin_μB": 0, "structure": "One O lies between the sites, with 1 S at 1.48 Å, 6 O at 2.31 to 2.83 Å, 1 Al at 2.46 Å and 2 Hf at 2.66 to 2.81 Å. One Al lies between the sites, with 4 O at 1.71 to 1.80 Å and 2 Hf at 2.71 to 2.75 Å. One S lies 0.76 Å from a 7-fold site of Hf, with 4 O at 1.45 to 1.51 Å and 2 Hf at 3.12 to 3.29 Å. A 3-fold site of O is empty, 1.72 Å from the O, 2.39 Å from the Al and 2.20 Å from the S. A 4-fold site of O is empty, 1.03 Å from the O, 2.74 Å from the Al and 2.35 Å from the S. The two empty sites are 2.53 Å apart. Of the host's other atoms, these have drawn apart: Hf–O from 2.04 to 2.80 Å."}}, {"method": "HSE06", "charge": 6, "stable_for_fermi_levels_eV": null, "net_spin_μB": 1, "structure": "One O lies between the sites, with 1 S at 1.53 Å, 7 O at 2.30 to 2.85 Å and 3 Hf at 2.38 to 2.64 Å. One Al lies between the sites, with 5 O at 1.81 to 1.93 Å, 1 S at 2.39 Å and 2 Hf at 2.78 to 2.82 Å. One S lies between the sites, with 3 O at 1.50 to 1.53 Å, 1 Al at 2.39 Å and 2 Hf at 3.17 to 3.30 Å. A 7-fold site of Hf is empty, 2.68 Å from the O, 1.36 Å from the Al and 1.26 Å from the S. A 3-fold site of O is empty, 4.23 Å from the O, 3.07 Å from the Al and 2.76 Å from the S. A 3-fold site of O is empty, 1.12 Å from the O, 4.44 Å from the Al and 2.59 Å from the S. Its largest moments, in μB, are 0.32 on O.", "energy_eV": {"HSE06": 14844.893}, "of_which_Kumagai_Oba_correction_eV": 2.247}, {"method": "HSE06", "charge": 5, "stable_for_fermi_levels_eV": [0.6, 0.87], "net_spin_μB": 0, "structure": "One O lies between the sites, with 1 S at 1.53 Å, 7 O at 2.29 to 2.91 Å and 3 Hf at 2.34 to 2.61 Å. One Al lies between the sites, with 5 O at 1.82 to 1.98 Å, 1 S at 2.35 Å and 2 Hf at 2.77 to 2.84 Å. One S lies between the sites, with 3 O at 1.50 to 1.53 Å, 1 Al at 2.35 Å and 2 Hf at 3.17 to 3.28 Å. A 7-fold site of Hf is empty, 2.69 Å from the O, 1.26 Å from the Al and 1.29 Å from the S. A 3-fold site of O is empty, 4.22 Å from the O, 2.99 Å from the Al and 2.74 Å from the S. A 3-fold site of O is empty, 1.11 Å from the O, 4.36 Å from the Al and 2.60 Å from the S.", "energy_eV": {"HSE06": 14844.684}, "of_which_Kumagai_Oba_correction_eV": 1.522, "nearest_atoms": ["O 0.91 -0.61 -1.31", "Al -1.95 0.25 0.34", "S 0.34 0.19 -0.13", "O 1.14 -0.46 0.96", "O 0.73 1.64 -0.27", "O -2.10 1.58 1.56", "O -1.65 -1.08 -0.94", "O -1.93 1.47 -1.07", "O -1.84 -1.04 1.70", "O -3.83 -0.35 0.61", "Hf -0.46 -2.56 -2.10", "Hf 2.67 0.21 -2.62", "Hf -1.31 2.77 3.20", "Hf 2.30 -2.29 0.14", "O 3.54 -1.01 -0.97", "Hf 2.03 -0.02 2.85", "O 0.47 -3.05 -0.26", "O -0.35 1.80 4.78", "O 1.74 -0.76 -4.19", "O 0.96 1.33 -2.94", "O 0.55 3.57 3.31", "O 0.93 -3.86 -2.82", "O 0.57 -1.27 3.41", "Hf -3.06 -2.27 0.04", "Hf -3.40 0.07 2.78", "O 3.21 -3.62 -1.13"], "next_state_found": {"method": "HSE06", "higher_by_eV": {"HSE06": 0.04}, "net_spin_μB": 0, "structure": "One O lies between the sites, with 1 S at 1.52 Å, 1 Al at 1.96 Å, 7 O at 2.35 to 3.01 Å and 1 Hf at 2.36 Å. One Al lies 0.85 Å from a 7-fold site of Hf, with 5 O at 1.81 to 1.96 Å. One S lies between the sites, with 3 O at 1.50 to 1.58 Å and 4 Hf at 2.79 to 3.24 Å. A 3-fold site of O is empty, 1.58 Å from the O, 2.64 Å from the Al and 2.56 Å from the S. A 3-fold site of O is empty, 1.12 Å from the O, 2.70 Å from the Al and 1.52 Å from the S. The two empty sites are 2.57 Å apart."}}, {"method": "HSE06", "charge": 4, "stable_for_fermi_levels_eV": null, "net_spin_μB": 1, "structure": "One Al lies between the sites, with 5 O at 1.81 to 1.92 Å, 1 S at 2.45 Å and 2 Hf at 2.73 to 2.80 Å. One S lies between the sites, with 2 O at 1.49 to 1.51 Å, 1 Al at 2.45 Å and 2 Hf at 2.82 to 3.30 Å. A 7-fold site of Hf is empty, 1.43 Å from the Al and 1.02 Å from the S. A 3-fold site of O is empty, 3.28 Å from the Al and 1.50 Å from the S. The two empty sites are 2.05 Å apart. Those two atoms are 2.45 Å apart. Its largest moments, in μB, are 0.48 on S, 0.15 on O and 0.14 on O.", "energy_eV": {"HSE06": 14846.257}, "of_which_Kumagai_Oba_correction_eV": 0.882}, {"method": "HSE06", "charge": 3, "stable_for_fermi_levels_eV": [0.87, 2.39], "net_spin_μB": 0, "structure": "One Al lies between the sites, with 5 O at 1.83 to 2.00 Å, 1 S at 2.30 Å and 2 Hf at 2.76 to 2.83 Å. One S lies between the sites, with 2 O at 1.55 to 1.59 Å, 1 Al at 2.30 Å and 2 Hf at 2.68 to 3.31 Å. A 7-fold site of Hf is empty, 1.27 Å from the Al and 1.03 Å from the S. A 3-fold site of O is empty, 3.13 Å from the Al and 1.44 Å from the S. The two empty sites are 2.05 Å apart. Those two atoms are 2.30 Å apart.", "energy_eV": {"HSE06": 14846.427}, "of_which_Kumagai_Oba_correction_eV": 0.376, "nearest_atoms": ["Al -1.61 0.08 -0.26", "S 0.62 0.44 0.17", "O 0.96 1.65 -0.73", "O 0.54 1.02 1.65", "O -1.98 1.42 0.94", "O -1.18 -1.20 -1.51", "O -1.60 1.29 -1.67", "O -1.52 -1.26 1.11", "O -3.49 -0.56 -0.03", "Hf 2.64 -2.46 -0.62", "Hf 2.26 -0.14 2.21", "O 3.47 -1.29 1.01", "O 1.71 -1.51 -2.24", "O 0.94 -1.58 2.70", "O 0.79 -3.28 -0.72", "Hf -2.64 -2.46 -0.58", "Hf -3.04 -0.15 2.17", "O 3.19 1.41 0.89"], "next_state_found": {"method": "HSE06", "higher_by_eV": {"HSE06": 0.55}, "net_spin_μB": 0, "structure": "One S lies between the sites, with 2 O at 1.55 to 1.58 Å, 1 Al at 2.32 Å and 3 Hf at 2.88 to 3.36 Å. One Al lies between the sites, with 5 O at 1.83 to 2.08 Å, 1 S at 2.32 Å and 1 Hf at 2.79 Å. A 7-fold site of Hf is empty, 1.17 Å from the S and 1.18 Å from the Al. A 3-fold site of O is empty, 1.31 Å from the S and 2.93 Å from the Al. The two empty sites are 2.04 Å apart. Those two atoms are 2.32 Å apart."}}, {"method": "HSE06", "charge": 2, "stable_for_fermi_levels_eV": null, "net_spin_μB": 1, "structure": "One Al lies between the sites, with 5 O at 1.82 to 2.24 Å, 1 S at 2.27 Å and 1 Hf at 2.81 Å. One S lies between the sites, with 1 O at 1.58 Å, 1 Al at 2.27 Å and 2 Hf at 2.73 to 3.26 Å. A 7-fold site of Hf is empty, 1.10 Å from the Al and 1.20 Å from the S. A 3-fold site of O is empty, 2.95 Å from the Al and 1.22 Å from the S. The two empty sites are 2.05 Å apart. Those two atoms are 2.27 Å apart. Its largest moments, in μB, are 0.54 on S and 0.27 on O.", "energy_eV": {"HSE06": 14849.907}, "of_which_Kumagai_Oba_correction_eV": 0.07}, {"method": "HSE06", "charge": 1, "stable_for_fermi_levels_eV": null, "net_spin_μB": 0, "structure": "One S lies between the sites, with 1 O at 1.68 Å, 1 Al at 2.22 Å and 4 Hf at 2.74 to 3.13 Å. One Al lies 0.83 Å from a 7-fold site of Hf, with 3 O at 1.73 to 1.77 Å and 1 S at 2.22 Å. A 3-fold site of O is empty, 1.00 Å from the S and 2.67 Å from the Al. Those two atoms are 2.22 Å apart.", "energy_eV": {"HSE06": 14851.518}, "of_which_Kumagai_Oba_correction_eV": -0.041}, {"method": "HSE06", "charge": 0, "stable_for_fermi_levels_eV": null, "net_spin_μB": 1, "structure": "One S lies 0.71 Å from a 3-fold site of O, with 1 Al at 2.25 Å, 4 O at 2.28 to 2.90 Å and 3 Hf at 2.56 to 3.02 Å. One Al lies 0.67 Å from a 7-fold site of Hf, with 4 O at 1.75 to 2.08 Å and 1 S at 2.25 Å. Those two atoms are 2.25 Å apart. Its largest moments, in μB, are 0.47 on S and 0.34 on O.", "energy_eV": {"HSE06": 14854.24}, "of_which_Kumagai_Oba_correction_eV": 0}, {"method": "HSE06", "charge": -1, "stable_for_fermi_levels_eV": [2.39, 5.69], "net_spin_μB": 0, "structure": "One Al lies 0.52 Å from a 7-fold site of Hf, with 4 O at 1.79 to 1.99 Å and 1 S at 2.24 Å. One S lies 0.41 Å from a 4-fold site of O, with 1 Al at 2.24 Å, 3 Hf at 2.48 to 2.54 Å and 8 O at 2.72 to 3.09 Å. Those two atoms are 2.24 Å apart.", "energy_eV": {"HSE06": 14855.987}, "of_which_Kumagai_Oba_correction_eV": 0.235, "nearest_atoms": ["Al 0.39 0.69 0.79", "S -0.39 -0.69 -0.79", "O 0.88 1.16 2.45", "O 1.14 2.00 -0.19", "O 1.82 -0.55 0.83", "O -1.32 1.52 1.38", "Hf -1.81 0.14 -2.65", "Hf -2.22 -2.12 0.12", "Hf 0.52 -2.60 -2.20", "O -1.16 -1.21 1.80", "O -1.30 1.79 -1.43", "O -2.90 -1.45 -1.84", "O -0.19 -1.11 -3.60", "Hf 2.56 0.01 2.70", "O 2.26 -1.52 -1.89"], "next_state_found": {"method": "HSE06", "higher_by_eV": {"HSE06": 0.06}, "net_spin_μB": 0, "structure": "One Al lies 0.58 Å from a 7-fold site of Hf, with 4 O at 1.80 to 2.01 Å and 1 S at 2.25 Å. One S lies 0.49 Å from a 3-fold site of O, with 1 Al at 2.25 Å, 3 Hf at 2.44 to 3.13 Å and 8 O at 2.70 to 3.06 Å. Those two atoms are 2.25 Å apart."}}, {"method": "HSE06", "charge": -2, "stable_for_fermi_levels_eV": null, "net_spin_μB": 1, "structure": "One Al lies 0.66 Å from a 7-fold site of Hf, with 3 O at 1.73 to 1.80 Å and 1 S at 2.20 Å. One S lies 0.47 Å from a 4-fold site of O, with 1 Al at 2.20 Å, 3 Hf at 2.43 to 2.47 Å and 8 O at 2.64 to 3.02 Å. Those two atoms are 2.20 Å apart. Its largest moments, in μB, are 0.24 on Hf and 0.18 on Hf.", "energy_eV": {"HSE06": 14862.5}, "of_which_Kumagai_Oba_correction_eV": 0.623}, {"method": "HSE06", "charge": -3, "stable_for_fermi_levels_eV": null, "net_spin_μB": 0, "structure": "One Al lies 0.72 Å from a 7-fold site of Hf, with 3 O at 1.72 to 1.80 Å and 1 S at 2.17 Å. One S lies 0.54 Å from a 4-fold site of O, with 1 Al at 2.17 Å, 3 Hf at 2.41 to 2.44 Å and 8 O at 2.61 to 3.07 Å. Those two atoms are 2.17 Å apart.", "energy_eV": {"HSE06": 14868.37}, "of_which_Kumagai_Oba_correction_eV": 1.184}], "search": {"charges_tried": [-3, -2, -1, 0, 1, 2, 3, 4, 5, 6, 7, 8], "r2SCAN_relaxations_in_the_small_cell": 708, "r2SCAN_relaxations_in_the_main_cell": 74, "HSE06_relaxations": 40}, "host_crystal": {"lattice": "relaxed in r²SCAN", "primitive_cell_Å": ["5.1140 0.0000 -0.0063", "0.0000 5.1815 0.0000", "-0.8642 0.0000 5.2243"], "atoms_Å": ["Hf 0.8923 0.2168 1.5230", "Hf 3.3574 4.9648 3.6950", "Hf 3.7896 2.8075 1.0828", "Hf 0.4602 2.3740 4.1351", "O -0.1845 3.8465 2.7241", "O 4.4343 1.3350 2.4938", "O 4.0022 1.2557 5.1060", "O 0.2476 3.9258 0.1120", "O 1.6318 0.8613 3.4243", "O 2.6180 4.3202 1.7937", "O 2.1859 3.4521 4.4058", "O 2.0639 1.7294 0.8121"], "static_permittivity_in_r2SCAN_xx_yy_zz": [19.8, 18.3, 15.0], "supercells": {"small": {"atoms": 96, "nearest_image_Å": 10.6}, "main": {"atoms": 144, "nearest_image_Å": 12.4, "matrix": [[-1, 2, -1], [1, 2, 1], [2, -1, -1]], "k_point": [0.23, -0.23, -0.208]}, "large": {"atoms": 288, "nearest_image_Å": 15.9}}}, "notes_on_the_results": {"notes_with_values_in_HSE06_unless_they_name_another_method": ["Al_Hf–S_O(+7) has rearranged so that the S lies 0.68 Å from a site of Hf, so its binding and levels aren't those of a plain pair on nearest sites.", "Al_Hf–S_O(+7) has more of the host's atoms off their sites than at -1, so its further carriers may be held by the rearranged host as much as by the defect.", "Al_Hf–S_O(+7) moves, in r²SCAN, by -0.24 eV in the large cell, so its energy isn't converged with the size.", "Al_Hf–S_O(+7) has a charge correction of 3.2 eV, so its energy is less sure.", "Al_Hf–S_O(+7) fits a point charge poorly, so its correction may be off by 0.4 eV, by a rough estimate.", "Al_Hf–S_O(+5) has more of the host's atoms off their sites than at -1, so its further carriers may be held by the rearranged host as much as by the defect.", "Al_Hf–S_O(+5) fits a point charge poorly, so its correction may be off by 0.2 eV, by a rough estimate.", "Al_Hf(+1) has a state in which atoms of the host have joined or left their sites to take the further holes, which isn't counted. It would lie under the less positive charges for a Fermi level below 1.15 eV. The state that is given lies 0.98 eV above it.", "Al_Hf(+2) has a state in which atoms of the host have joined or left their sites to take the further holes, which isn't counted. It would lie under the less positive charges for a Fermi level below 0.94 eV.", "S_O(+8) moves, in r²SCAN, by -0.21 eV in the large cell, so its energy isn't converged with the size.", "S_O(+8) has a charge correction of 6.5 eV, so its energy is less sure.", "S_O(+8) fits a point charge poorly, so its correction may be off by 0.3 eV, by a rough estimate.", "S_O(+6) has more of the host's atoms off their sites than at 0, so its further carriers may be held by the rearranged host as much as by the defect.", "S_O(+6) has a charge correction of 3.7 eV, so its energy is less sure.", "S_O(+6) fits a point charge poorly, so its correction may be off by 0.2 eV, by a rough estimate.", "S_O(+6) has a state in which atoms of the host have joined or left their sites, which isn't counted, whether the host or a guest holds the further holes. It would lie under the less positive charges for a Fermi level below 1.60 eV. The state that is given lies 1.44 eV above it.", "The search of Al_Hf–S_O went no further than +8, its own limit, though its parts alone reach +9 in all, so near the valence band a level may be missing and the binding too weak.", "In HSE06 the host traps a hole by itself, 0.10 eV from the band's edge, so a further one that a defect holds no more than 0.05 eV deeper isn't counted."]}, "run_times": ["search of many r²SCAN relaxations, four at a time, in the small cell, 14 runs (96 atoms): 1,831 to 6,845 s each on 16 vCPUs (AMD EPYC).", "r²SCAN relaxation, in the main cell, 83 runs: 79 to 916 s each on 8 vCPUs (AMD EPYC, Intel Xeon).", "HSE06 band edges, in the primitive cell (12 atoms): 17 s on 32 vCPUs (AMD EPYC).", "r²SCAN band edges, in the primitive cell, 2 runs (12 atoms): 8 to 42 s each on 32 vCPUs (AMD EPYC).", "HSE06 relaxation, in the main cell, 41 runs: 7 to 25 s each on one H100.", "r²SCAN relaxation, in the large cell: 94 s on 32 vCPUs (AMD EPYC).", "r²SCAN relaxation, in the large cell, 4 runs: 7 to 10 s each on one H100.", "PBE0 relaxation, in the main cell, 5 runs: 7 to 8 s each on one H100.", "PBE0 band edges, in the primitive cell (12 atoms): 15 s on 32 vCPUs (AMD EPYC)."]}